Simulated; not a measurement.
{"film": "amorphous InGaZnO₄", "defect": "one added H", "series": "Added H atoms in amorphous InGaZnO₄, from site to site", "method": "Plane-wave PAW DFT in our DFT code, at the one k-point (¼, ¼, ¼) and at the film's own fixed lattice. r²SCAN found the structures, with the middle of a smooth cutoff at 330 eV in the searches and then at 540 eV. HSE06, DD-PBE0 and HISS are single points at those structures, at 510 eV. DD-PBE0 has 1/ε∞ = 0.276 of exact exchange, by the film's calculated ε∞, and HISS is a double range-separated hybrid. An even number of electrons was relaxed without spin, and then tested for a lower magnetic state in r²SCAN, but in the hybrids only at saddles with a narrow gap. \"HSE06, relaxed\" is no single point, but has each structure converged again in HSE06. At each charge DFT relaxed starting structures about the site, and for a full shell that stayed there a learned potential proposed more. The lowest form at the site was taken, which needn't be the lowest in the cell. Where hops were searched, it then settled, step by step, into any lower minimum that it reaches with its electrons kept, either over less than 0.2 eV or, if that minimum is no hop away, by a way no higher than its lowest hop. Values are for the settled form unless they say otherwise. H was searched throughout one sphere, of radius 3.5 Å about an O, so its forms lie at different places. At +1 it's a hydroxyl. At −1 it was searched as H⁻ on metal, and separately as a hydroxyl beside two electrons that metals trap within 4.2 Å of the H, and a level takes the lower of those in each method unless it says otherwise. That second search mostly began by drawing two metals together as the O between them made way. It had no learned potential, hops or settling, so how fast its form arises is unknown, and charge 0 wasn't started from it. A formation energy has the Fermi level at the conduction edge, counts O from ½O₂ and H from ½H₂ at rest, and has Kumagai and Oba's correction for a charge's images. A level (q/q′) is the Fermi level at which those charges tie. Levels are counted from the same method's conduction edge in the perfect cell, with its atoms at rest, so a negative one is in the gap and a positive one in the band. That edge is at Γ, from a 2×2×2 mesh. Electrons that spread over more than a quarter of the atoms are the band's, and give no value. Atoms' shares and charges, lengths and harmonic wavenumbers are r²SCAN's. A free energy adds the ideal gas and three modes for each atom that comes or goes, and no other change in the film's vibrations or edges. To see whether the glass itself had relaxed, each full shell's form was undone, with any missing O put back in the best of up to 25 holes. A form one hop away wasn't, and may include such a gain. It's the end of one of the lowest few hops, and others may end lower. In, Ga and Zn count as bonded to O within 2.65, 2.35 and 2.5 Å, and to H within 2.45, 2.2 and 2.25. A bond to O is broken or made if it passes that by 0.15 Å on both sides. Coordinates are in Å from the O, the vacant site, the H or the middle of two H.", "film's_making": "The film is modelled by 8 cubic, periodic and stoichiometric cells of 168 atoms, with no surface and no hydrogen of their own. A learned potential cooled each from a melt, at 10 K/ps from 1,900 to 700 K, at no pressure. r²SCAN relaxed the cells to zero pressure, though a cube keeps a shear stress of about 1 GPa, and aged them: it put a vacancy (neutral, and +2) or a proton at each O, or a hydride beside each metal atom, relaxed, undid that and relaxed again, and kept any form that was over 0.04 eV lower with no O–O or metal–metal bond. A wider search can still find lower ones. A sputtered or ALD film isn't made so, and its structure may differ.", "known_errors": "At 34 sites r²SCAN's search was repeated with twice the effort and another seed. Of their 60 forms, 49 kept their energy within 0.05 eV. Seven came out lower, by up to 0.4 eV (about 30% of r²SCAN's gap), and four higher, by up to 0.75. Forms in five compositions were relaxed again in cells eight times as large, in r²SCAN at the lower cutoff and with no new search. Some bare vacancies then gave their electrons to the band, and fell by 0.4 to 1.5 eV (30% of r²SCAN's gap or more), so the small cell can hold forms that a film wouldn't. They were all three neutral ones whose filled level lay within 0.3 eV of the conduction edge, three of 13 from there to 0.7, and seven of nine at +1 within 0.6, but none of 13 deeper forms. With electrons kept at the defect, 39 levels moved by 0.05 eV (root mean square; 4% of that gap), and 81 formation energies by 0.06, but 20 others, in which more than five atoms move over 0.5 Å, by 0.18 (15%). At the same structures, 16 r²SCAN levels differed in VASP by 0.04 eV, and 40 formation energies by 0.07 (root mean squares; 3 and 5% of the gap). From each method's conduction edge, 29 levels lay on average 0.57 eV higher in r²SCAN than in the RPA with G₀W₀'s edge, and 0.40 higher in HSE06 (19 and 14% of G₀W₀'s gap). DD-PBE0's and HISS's differed from the RPA's by 2 and 5% of it (root mean squares), though their gaps are 17% wider. Those tests were made before the hydroxyl was searched at −1. With about twice the starts its energy stayed within 0.05 eV at 17 of 24 sites, fell at six, by up to 0.3 eV (about 25% of r²SCAN's gap), and rose at one, by 0.4. A site then also starts from the whole cell's other minima, which lowered about one in eight, by a median of 0.3 eV and up to 1.2. Others may be missed by as much. In cells eight times as large, 20 forms with two electrons trapped beside one H were relaxed again too. Five of the nine whose filled level lay over r²SCAN's conduction edge or within 0.3 eV of it gave them to the band, but none of 11 deeper ones. With their electrons kept, their levels moved by 0.05 eV (root mean square; 3% of r²SCAN's gap). With the hydroxyl, 13 r²SCAN levels differed in VASP by 0.02 eV (2% of the gap), and 11 lay on average 0.57 eV over the RPA's, HSE06's 0.36 over, DD-PBE0's 0.04 under and HISS's 0.06 over (19, 12, 1 and 2% of G₀W₀'s gap). The correction for images puts its whole charge at the H, which by a model of two point charges lowers its level by about 0.02 eV.", "lab_check": "We found no measured thermodynamic level or formation energy of this defect in an amorphous film, so those and their trends with composition are unchecked. r²SCAN and HSE06 make H a shallow donor in crystalline ZnO, In₂O₃ and β-Ga₂O₃, as H or muonium is observed to be, while DD-PBE0 and HISS put its (+1/−1) level 0.3 eV under β-Ga₂O₃'s conduction edge. In dense amorphous InGaZnO₄ each method makes the lowest H⁺ stabler than the lowest H⁻ up to the conduction edge, in all eight cells, and in HSE06 no neutral atom was stable at any of 58 sites, as measured carriers and muons imply. A hydroxyl beside two trapped electrons, which was searched after that check, is stabler than the cell's lowest H⁺ at the edge in one of them in DD-PBE0 and HISS, and in none in r²SCAN or HSE06. With no bar set, H⁻'s filled level there (at the 50 or so sites where it stood out from the valence band) was on average 27% shallower in HSE06 than a measured state that grows with H but may be OH's, and 3 to 6% deeper in HISS and DD-PBE0. Five of hydrogen's harmonic wavenumbers in crystalline ZnO and In₂O₃ were 5.3% from measured ones in r²SCAN (root mean square, with the stretches' anharmonicity taken out), which just misses our bar of 5%. HSE06's gap of amorphous InGaZnO₄ is 21% under measured ones, and DD-PBE0's and HISS's are 8 to 9% over.", "cell": {"atoms": "In24 Ga24 Zn24 O96", "side_Å": 12.93, "film's_density_g/cm³": 5.84}, "site": "cell 1, site 97, an O that was chosen at random, apart from its cell's others", "cell's_gap_eV": {"r²SCAN": 1.29, "HSE06": 2.4, "DD-PBE0": 3.35, "HISS": 3.29, "HSE06, relaxed": 2.44}, "calculated_static_permittivity_in_the_correction": 13.1, "charges": [{"charge": "+1", "starting_structures": "60, of which 7 went to another place or bonding", "hydrogen_is": "a hydroxyl", "hydrogen": [{"nearest_O_Å": 0.97, "next_O_Å": 2.23, "between_those_O_Å": 2.66, "nearest_O's_metals": "Ga at 2.02 Å (5 O), Zn at 2.02 Å (5 O), Ga at 2.08 Å (5 O)", "Bader_charge_e": 0.61}], "from_the_chosen_site_Å": 3.08, "film's_change": {"furthest_move": "Zn by 0.90 Å", "move_over_0.5_Å": "2 Zn and 1 O", "bonds_broken": "2 Zn–O", "bonds_made": "1 Ga–O and 3 Zn–O"}, "atoms_within_3.5_Å_xyz": "H 0.00 0.00 0.00; O 0.14 -0.08 -0.96; O 2.01 -0.22 0.92; Ga 2.13 -0.42 -1.02; O -0.83 1.81 1.63; Ga -0.01 1.69 -2.05; Zn -1.05 -1.23 -2.13; Ga -2.32 1.49 0.60; O 0.95 2.60 -0.74; O -1.80 2.14 -1.12; O -2.96 -0.11 1.10; Ga 0.19 3.13 0.85; O 2.34 1.00 -2.19; O 1.79 -1.99 -2.10; O -1.01 0.63 -3.26; O -2.88 -0.62 -1.84", "H's_wavenumbers_cm⁻¹": [3677, 815, 787], "formation_energy_eV": {"r²SCAN": -0.88, "HSE06": -0.62, "DD-PBE0": -0.19, "HISS": -0.11, "HSE06, relaxed": -0.6}, "of_which_the_images'_correction_in_r²SCAN_eV": 0.1}, {"charge": "0", "searched_without": "any start from the hydroxyl beside trapped electrons, which with one electron may be a form too, and the lowest", "starting_structures": "2, of which 2 gave electrons to the conduction band", "no_form": "r²SCAN found none here, and the hybrids weren't tried."}, {"charge": "−1", "searched_as": "H⁻ on metal", "starting_structures": "45, of which 7 went to another place or bonding and 12 gave electrons to the conduction band", "hydrogen_is": "H on metal", "hydrogen": [{"nearest_O_Å": 2.416, "its_metals": "Zn at 1.59 Å (3 O), Zn at 1.74 Å (4 O)", "Bader_charge_e": -0.44}], "from_the_chosen_site_Å": 2.88, "film's_change": {"furthest_move": "O by 1.40 Å", "move_over_0.5_Å": "1 O", "bonds_broken": "1 Zn–O", "bonds_made": "1 In–O and 1 Zn–O"}, "atoms_within_3.5_Å_xyz": "H 0.00 0.00 0.00; Zn -0.90 -0.25 -1.28; Zn 0.59 1.54 0.55; O 2.31 0.71 -0.07; Ga 2.21 -1.13 0.05; O -2.01 -1.59 -0.12; O 1.00 -2.32 0.77; Ga -0.44 -2.74 -0.28; O -0.93 2.64 0.05; O -0.11 -2.01 -2.02; O -1.76 0.89 2.30; O 1.14 1.54 2.37; O -1.86 0.87 -2.40; In -3.08 -0.53 1.54", "H's_wavenumbers_cm⁻¹": [1777, 975, 618], "highest_filled_Kohn–Sham_level_with_over_8%_on_H,_where_near_or_over_the_valence_edge_eV": {"r²SCAN": -1.12, "HSE06": -2.15, "DD-PBE0": -3.09, "HISS": -3.01, "HSE06, relaxed": -2.23}, "formation_energy_eV": {"r²SCAN": 1.57, "HSE06": 1.49, "DD-PBE0": 1.1, "HISS": 1.25, "HSE06, relaxed": 1.43}, "of_which_the_images'_correction_in_r²SCAN_eV": 0.1, "a_lower_form_one_hop_away": {"hop": "H moves among the metals", "barrier_in_r²SCAN_eV": 0.26, "formation_energy_eV": {"r²SCAN": 1.45, "HSE06": 1.31, "DD-PBE0": 0.9, "HISS": 0.97, "HSE06, relaxed": 1.28}}, "to_add_for_a_free_energy_eV": {"for its H, against 0.05 bar of H₂": {"100 °C": 0.32, "250 °C": 0.45}}}, {"charge": "−1", "searched_as": "a hydroxyl beside two trapped electrons", "starting_structures": "95, of which 50 gave electrons to the conduction band, 15 went to another place or bonding and 1 trapped their charge elsewhere in the film", "hydrogen_is": "a hydroxyl", "hydrogen": [{"nearest_O_Å": 0.986, "next_O_Å": 1.78, "between_those_O_Å": 2.7, "nearest_O's_metals": "Zn at 2.04 Å (4 O), In at 2.29 Å (6 O), In at 2.45 Å (6 O)", "Bader_charge_e": 0.61}], "trapped_electrons": {"of_the_highest_filled_level": "In with 2 O has 38% (and gains 0.98 e)"}, "from_the_chosen_site_Å": 3.14, "film's_change": {"furthest_move": "In by 3.42 Å", "move_over_0.5_Å": "1 In, 3 O and 2 Zn", "bonds_broken": "4 In–O, 1 Ga–O and 3 Zn–O", "bonds_made": "1 In–O, 2 Ga–O and 2 Zn–O"}, "atoms_within_3.5_Å_xyz": "H 0.00 0.00 0.00; O 0.05 -0.06 -0.98; O 0.62 0.40 1.62; Zn 2.01 -0.60 -1.18; Ga 1.06 2.09 1.26; O -2.52 0.83 0.43; In -2.32 0.02 -1.57; In 0.20 1.88 -2.20; O -2.41 -1.86 -0.44; O 1.54 2.68 -0.51; O 1.27 -2.37 1.70; Zn -2.86 -0.94 1.31; O -1.55 2.58 -1.36; Ga -1.99 2.68 0.47; Zn -0.08 0.15 3.41; O 2.09 0.93 -2.55; In 2.64 -0.71 2.12; O 3.44 0.45 -0.32", "H's_wavenumbers_cm⁻¹": [3322, 1040, 898], "trapped_electrons'_Kohn–Sham_level_eV": {"r²SCAN": -0.36, "HSE06": -0.91, "DD-PBE0": -1.74, "HISS": -1.37, "HSE06, relaxed": -1.06}, "formation_energy_eV": {"r²SCAN": 0.64, "HSE06": 0.41, "DD-PBE0": 0.08, "HISS": 0.44, "HSE06, relaxed": 0.37}, "of_which_the_images'_correction_in_r²SCAN_eV": 0.06, "relaxed_at_+1,_in_r²SCAN_at_the_lower_cutoff": {"over_the_form_given_at_+1_eV": 1.25, "film's_furthest_atom_from_its_first_place_Å": 3.6}}], "level_(+1/−1)_from_the_conduction_edge_eV": {"r²SCAN": 0.76, "HSE06": 0.52, "DD-PBE0": 0.14, "HISS": 0.27, "HSE06, relaxed": 0.48}, "that_level_with_each_form_at_−1_eV": {"searched as H⁻ on metal": {"r²SCAN": 1.23, "HSE06": 1.05, "DD-PBE0": 0.65, "HISS": 0.68, "HSE06, relaxed": 1.01}, "searched as a hydroxyl beside two trapped electrons": {"r²SCAN": 0.76, "HSE06": 0.52, "DD-PBE0": 0.14, "HISS": 0.27, "HSE06, relaxed": 0.48}}, "that_level_with_the_lower_forms_one_hop_away_eV": {"r²SCAN": 0.76, "HSE06": 0.52, "DD-PBE0": 0.14, "HISS": 0.27, "HSE06, relaxed": 0.48}, "stable_charge_at_the_conduction_edge,_before_any_hop": {"r²SCAN": "+1", "HSE06": "+1", "DD-PBE0": "+1", "HISS": "+1", "HSE06, relaxed": "+1"}, "those_methods_agree_on_it": true, "notes": ["At charge +1, the film doesn't go back once the defect is undone, but in r²SCAN stays 0.06 eV over where it began.", "In the first form at −1, the film doesn't go back once the defect is undone, but in r²SCAN stays 0.25 eV over where it began.", "In the second form at −1, the film doesn't go back once the defect is undone, but in r²SCAN stays 1.48 eV over where it began."], "note_on_the_runs": "A run of rough relaxations has up to four, with the time of all and the steps of the longest.", "run_times": ["rough r²SCAN relaxations of a search, in our DFT code, 55 runs (168 to 169 atoms): 51 to 3,488 s each on 4 vCPUs (AMD EPYC, Intel Xeon).", "relaxations with a learned potential, and not DFT, 2 runs (169 atoms): 7 s each on one shared H100.", "rough r²SCAN relaxations of a search, in our DFT code, 4 runs (168 to 169 atoms): 43 to 520 s each on 8 vCPUs (AMD EPYC).", "r²SCAN relaxation and single point, in our DFT code, 7 runs (168 to 169 atoms): 196 to 503 s each on 8 vCPUs (AMD EPYC, Intel Xeon).", "single points in HSE06, DD-PBE0, HISS, with the search for lower states, in our DFT code, 3 runs (168 to 169 atoms): 53 to 80 s each on one H200.", "HSE06 relaxation and single point, in our DFT code, 3 runs (168 to 169 atoms): 20 to 35 s each on one H200.", "r²SCAN force constants by finite differences, in our DFT code, 3 runs (169 atoms): 240 to 381 s each on 8 vCPUs (AMD EPYC).", "the molecule H₂ in each method, in our DFT code (2 atoms): 114 s on 8 vCPUs (AMD EPYC).", "single points in HSE06, DD-PBE0, HISS, with the search for lower states, in our DFT code (169 atoms): 50 s on one H100.", "HSE06 relaxation and single point, in our DFT code (169 atoms): 25 s on one H100.", "single points in r²SCAN, HSE06, DD-PBE0, HISS, with the search for lower states, in our DFT code (168 atoms): 117 s on one H200.", "single points in HSE06, with the search for lower states, in our DFT code (168 atoms): 53 s on one H200."]}